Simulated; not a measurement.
{"formula": "MgCdO2", "space_group": "R-3m", "property": "surface energy and band edges", "of": {"face": "(1 0 -1 7)", "terminations": ["half a plane of O, with Mg at 0.31 Å beneath it as cut", "half a plane of O, with Cd at 0.56 Å beneath it as cut"]}, "method": {"name": "r²SCAN on a slab, with HSE06 for the band edges that are marked so", "program": "dft", "known_error": "In our tests on ten faces, ionisation energies were on average 0.4 eV off in HSE06 and 0.8 in r²SCAN, and up to 1.1 and 1.7 too low (MgO), and seven faces' affinities 0.3 and 0.4 eV off on average, and up to 0.9 and 1.2; the surface energy is untested."}, "notes": ["The band edges are the crystal's own, and leave out the face's states in the gap, which either side may hold.", "The cut leaves half of one plane on each side, and a face that ends in a whole plane can have very different values.", "The cut breaks 13.6 Cd–O (2.34 Å) and 13.6 Mg–O (2.14 Å) bonds per nm², for the two new faces together.", "The slab's two sides differ, so its energy and stress are their means, and any pair of numbers is in the order of the terminations.", "The slab is bare and stoichiometric. A learned potential (PET-OMat) chose its cut and starting positions, from which r²SCAN relaxed it, with its middle held. A reconstruction may have been missed.", "The remaining notes are on the crystal's structure and ground state.", "The gap of an oxide of Zn, Cd, In or tetravalent Sn in r²SCAN is often half the real one."], "values": {"mean_surface_energy_J_per_m2": 1.24, "ionisation_energy_eV": [5.84, 5.64], "electron_affinity_eV": [3.78, 3.58], "ionisation_energy_hse06_eV": [6.44, 6.21], "electron_affinity_hse06_eV": [3.51, 3.28], "filled_surface_states_above_valence_top_eV": 0.54, "empty_surface_states_below_conduction_bottom_eV": 0.31, "mean_tensile_surface_stress_averaged_over_directions_N_per_m": 1.6, "outer_atoms_move_out_from_slab_middle_A": [{"O": -0.01}, {"O": 0.04}]}, "structure": {"cell": {"a": 3.139, "c": 15.717}, "sites": [["Mg", "3a", 0, 0, 0], ["Cd", "3b", 0, 0, 0.5], ["O", "6c", 0, 0, 0.2604]], "relaxed_in": "r²SCAN", "starting_structure": "a calculated one from the Open Quantum Materials Database", "slab": {"atoms": 80, "thickness_A": 17.3, "surface_cell": {"a": 6.28, "b": 8.37, "gamma": 100.8}}}, "ground_state": {"method": "r²SCAN", "program": "dft", "energy_above_hull_meV_per_atom": 59, "magnetic_order": "none"}, "notes_on_the_results": {"notes": ["Another cut of this face gives 1.33 J/m²."]}, "run_times": {"this_property": ["The learned potential PET-OMat, first guess at the structure, which DFT may not use (4 atoms): 8 s on 4 vCPUs (AMD EPYC).", "The learned potential PET-OMat, screening and relaxations of candidate slabs, 3 runs (at most 128 atoms): from 36 s (1 face) to 2.5 min (13 faces) on 16 vCPUs (AMD EPYC), summing to 3.8 min.", "r²SCAN relaxation in a fixed cell (28 atoms, 18 k-points, cell with vacuum, 4 steps): 37 s on 4 vCPUs (Intel Xeon Platinum 8488C).", "r²SCAN single point, 2 runs: 4 s (4 atoms, 308 k-points) and 80 s (28 atoms, 28 k-points, cell with vacuum) on 4 vCPUs.", "r²SCAN relaxation in a fixed cell, 7 runs (cell with vacuum): from 12 s (24 atoms, 18 k-points, 5 steps) to 50 s (80 atoms, 6 k-points, 6 steps) on 16 vCPUs (AMD EPYC), summing to 3.0 min.", "r²SCAN single point, 9 runs (cell with vacuum): from 10 s (56 atoms, 4 k-points) to 49 s (80 atoms, 12 k-points) on 16 vCPUs (AMD EPYC), summing to 3.5 min.", "r²SCAN single point, 5 runs: from 6 s (4 atoms, 280 k-points) to 20 s (24 atoms, 28 k-points, cell with vacuum) on 4 vCPUs (AMD EPYC), summing to 60 s.", "r²SCAN single point with band energies, 4 runs (cell with vacuum): from 17 s (32 atoms, 28 k-points, bands at 37 k-points) to 1.8 min (80 atoms, 12 k-points, bands at 20 k-points) on 16 vCPUs (AMD EPYC), summing to 3.7 min.", "r²SCAN single point with band energies, 2 runs (4 atoms, bands at 1 k-point): 3 s (256 k-points) and 4 s (196 k-points) on 4 vCPUs (AMD EPYC).", "HSE06 single point with band energies (4 atoms, 256 k-points, bands at 2 k-points): 4 s on 16 vCPUs (AMD EPYC).", "HSE06 single point, 4 runs (cell with vacuum): from 26 s (28 atoms, 8 k-points) to 51 s (56 atoms, 4 k-points) on 16 vCPUs (AMD EPYC), summing to 2.6 min.", "Together these used 4.7 vCPU-hours.", "These runs were for 4 cuts of its faces together."]}}